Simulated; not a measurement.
{"formula": "SmCoSb3", "space_group": "Pbcm", "property": "Mössbauer parameters", "of": {"nucleus": "121Sb"}, "method": {"name": "r²SCAN", "program": "our DFT code", "known_error": "In our tests its isomer shifts missed 16 measured ones by 0.5 mm/s on average, and its quadrupole couplings missed 83 measured ones of various elements, three of them Sb's, by 10% in the median."}, "notes": ["The parameters are for atoms at rest. Velocities are for the γ ray of 37.13 keV. The coupling is eQVzz, for the ground level's tabulated quadrupole moment Q of −543 mb (Stone, IAEA, INDC(NDS)-0833, 2021). A site's number counts its element's sites in the structure's order.", "The hyperfine field rests on the calculated magnetic order, leaves out its orbital and dipolar parts, and isn't given as a value. At Sb in Pd₂MnSb it was 15% too large (Phys. Rev. C 13, OSTI 7362589).", "The isomer shift is against InSb, from the density at the nucleus by a straight line that is fitted to the measured shifts of 16 sites. In our tests that line put InSb itself at +0.47 mm/s, and not at zero. How well it ranks similar crystals hasn't been tested. Any hyperfine field from the 4f moments of Sm is left out.", "Spin–orbit coupling is left out, which can move the gradients at and beside Sb. In our tests it moved some heavy elements' by next to nothing, and Bi's in Bi₂Se₃ by over half.", "The gradients are those of the magnetic state, whose order, uneven filling of the orbitals or slight distortion can give a site a gradient or an asymmetry that the structure's symmetry forbids.", "The remaining notes are on the crystal's structure and ground state.", "Sm is calculated as trivalent, with its 4f electrons held in the core, so their moment and levels are left out. Its PAW file is pslibrary's, regenerated with an added f projector that was set by agreement with VASP.", "r²SCAN puts the magnetic metals Cr, Fe and Co too low in energy beside many of their compounds, so one that has been made can seem unstable, most of all where that element is among its competing phases.", "The ground state's values with spin–orbit coupling are our DFT code's without it, plus the changes that VASP finds in r²SCAN, since our DFT code can't add it with our PAW files that hold 4f electrons in the core."], "caution": "The crystal's structure or ground state is in some doubt; see the notes after the results.", "values": {"sites": {"Sb1": {"isomer_shift_mm_per_s": 0.34, "quadrupole_coupling_mm_per_s": -2.42, "Vzz_1e21_V_per_m2": 5.51, "asymmetry": 0.72, "Vzz_axis": "at 67° to its shortest bond (to Co)", "contact_hyperfine_field_T": null}, "Sb2": {"isomer_shift_mm_per_s": 0.81, "quadrupole_coupling_mm_per_s": -8.73, "Vzz_1e21_V_per_m2": 19.9, "asymmetry": 0.41, "Vzz_axis": "along a", "contact_hyperfine_field_T": null}, "Sb3": {"isomer_shift_mm_per_s": 0.74, "quadrupole_coupling_mm_per_s": -10.44, "Vzz_1e21_V_per_m2": 23.8, "asymmetry": 0.15, "Vzz_axis": "at 89° to its shortest bond (to Co)", "contact_hyperfine_field_T": null}, "Sb4": {"isomer_shift_mm_per_s": -0.09, "quadrupole_coupling_mm_per_s": 9.0, "Vzz_1e21_V_per_m2": -20.5, "asymmetry": 0.48, "Vzz_axis": "at 36° to its shortest bond (to Co)", "contact_hyperfine_field_T": null}, "Sb5": {"isomer_shift_mm_per_s": -1.05, "quadrupole_coupling_mm_per_s": 15.42, "Vzz_1e21_V_per_m2": -35.2, "asymmetry": 0.07, "Vzz_axis": "along a", "contact_hyperfine_field_T": null}}, "mean_isomer_shift_mm_per_s": -0.05}, "structure": {"cell": {"a": 12.647, "b": 6.114, "c": 12.047}, "sites": [["Sm", "4c", 0.2, 0.25, 0], ["Sm", "4d", 0.1962, 0.7211, 0.25], ["Co", "8e", 0.4025, 0.5394, 0.6352], ["Sb", "4c", 0.4729, 0.25, 0], ["Sb", "4c", 0.7209, 0.25, 0], ["Sb", "4d", 0.2855, 0.2317, 0.25], ["Sb", "4d", 0.444, 0.6126, 0.25], ["Sb", "8e", 0.0027, 0.5151, 0.6243]], "relaxed_in": "r²SCAN", "starting_structure": "a calculated one from the Materials Project"}, "ground_state": {"method": "r²SCAN", "program": "our DFT code", "energy_above_hull_meV_per_atom": 67, "magnetic_order_without_4f_moments": "antiferromagnetic", "kind_of_order_is_decided_in_this_method": false}, "notes_on_the_results": {"notes": ["At Sb1 the calculation gives a contact hyperfine field of size 15.2 T.", "At Sb2 the calculation gives a contact hyperfine field of size 0.5 T.", "At Sb3 the calculation gives a contact hyperfine field of zero.", "At Sb4 the calculation gives a contact hyperfine field of zero.", "At Sb5 the calculation gives a contact hyperfine field of size 2.8 T.", "By Löwdin's projections, Sb3's valence shell holds 1.60 s and 3.66 p electrons, of which the p orbital along the axis of Vzz holds 1.08 electrons, and the two across it 1.29 each on average; Sb4's valence shell holds 1.67 s and 3.32 p electrons, of which the p orbital along the axis of Vzz holds 1.24 electrons, and the two across it 1.04 each on average; Sb5's valence shell holds 1.66 s and 3.41 p electrons, of which the p orbital along the axis of Vzz holds 1.38 electrons, and the two across it 1.01 each on average. These counts move charge from anions to cations, so they compare only between sites with like neighbours, and to about 0.03 electron. In our tests such counts followed large changes of a gradient, but not always those of about 10%. In a few test crystals an s electron was worth about −19 mm/s of shift, and a p electron +1.", "The remaining notes are on the crystal's structure and ground state.", "The magnetic order is undecided, since the lowest states are too close to rank with confidence. DFT often gives a metal weak moments, outside its 4f shells, that the real one lacks, so this one's may not be real. In the real crystal, ordered 4f spins can induce such weak moments, and set their order."]}, "run_times": {"this_property": ["Our DFT code, r²SCAN single point with electric field gradients, 2 runs (40 atoms, spin-polarised): 13 min (72 k-points) and 18 min (108 k-points) on 16 vCPUs (Intel Xeon).", "Our DFT code, r²SCAN single point (40 atoms, 108 k-points, spin-polarised): 46 min on 16 vCPUs (Intel Xeon).", "Together these used 21 vCPU-hours."]}}